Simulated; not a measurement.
{"series": "Capture at the levels of P_C–C_i in 4H-SiC", "what_changes": "the charge", "about": "These values are gathered from the members' own records, and the series may have further members that aren't given here. A pair of members is compared in the methods that have both. The methods disagree on it if two put it in opposite orders, each by more than any stated margin, and it's otherwise too close to tell if one is within that margin. Signs are counted likewise. A percentage is null where the mean size is within the margin. Agreement between methods doesn't show that they're right.", "quantities": [{"quantity": "the level above the valence band, in eV", "methods_and_checks": ["DFT, in supercells of 120 to 224 sites, with the screened hybrid HSE06, r²SCAN with 1/ε∞ of exact exchange (DD-r²SCAN), the middle-range hybrid HISS and plain r²SCAN. Each has its own band edges and its own curves, along the line between the two charges' minima. A small v is a vacancy. HSE06's levels passed their lab check, missing 55 measured ones, mostly in Si, Ge and GaN, by 0.13 eV on average (10% of the gap), while HISS's and r²SCAN's failed it. HSE06's differences within a host missed by 0.14 eV, nearly their own mean size, its only three in oxides were about 0.4 eV too shallow, and no gate oxide or silicon nitride was checked."], "members": [{"member": "(+3/+2)", "note": "It lies on the quasi-cubic site of C. Its own record has further notes. At the charge +3 the two parts aren't bonded to each other, but lie on opposite sides of one Si. At the charge +2 the two parts aren't bonded to each other, but lie on opposite sides of one Si.", "HSE06": 0.39, "DD-r²SCAN": 0.46, "HISS": 0.59, "r²SCAN": 0.02}, {"member": "(+2/+1)", "note": "It lies on the quasi-cubic site of C. Its own record has further notes. At the charge +2 the two parts aren't bonded to each other, but lie on opposite sides of one Si. At the charge +1 the two parts aren't bonded to each other, but lie on opposite sides of one Si.", "HSE06": 0.75, "DD-r²SCAN": 0.93, "HISS": 1.03, "r²SCAN": 0.45}, {"member": "(+1/0)", "note": "It lies on the quasi-cubic site of C. Its own record has further notes. At the charge +1 the two parts aren't bonded to each other, but lie on opposite sides of one Si. At the charge 0 the two parts aren't bonded to each other, but lie on opposite sides of one Si.", "HSE06": 1.82, "DD-r²SCAN": 1.86, "HISS": 2.02, "r²SCAN": 1.4}, {"member": "(0/-1)", "note": "It lies on the quasi-cubic site of C. Its own record has further notes. At the charge 0 the two parts aren't bonded to each other, but lie on opposite sides of one Si. At the charge -1 the two parts aren't bonded to each other, but lie on opposite sides of one Si.", "HSE06": 2.31, "DD-r²SCAN": 2.49, "HISS": 2.71, "r²SCAN": 1.92}], "agreement": {"margin": 0.03, "all methods": {"on_each_member's_sign": {"disagree": 0}, "on_each_pair's_order": {"agree": 6, "disagree": 0}}, "DD-r²SCAN against HSE06": {"on_each_member's_sign": {"agree": 4, "disagree": 0}, "on_each_pair's_order": {"agree": 6, "disagree": 0}, "mean_difference": 0.118, "mean_absolute_difference_as_percent_of_the_mean_size": 8.9, "mean_absolute_difference_in_changes_between_members_as_percent_of_their_mean_size": 7.8}, "HISS against HSE06": {"on_each_member's_sign": {"agree": 4, "disagree": 0}, "on_each_pair's_order": {"agree": 6, "disagree": 0}, "mean_difference": 0.27, "mean_absolute_difference_as_percent_of_the_mean_size": 20.5, "mean_absolute_difference_in_changes_between_members_as_percent_of_their_mean_size": 10.0}, "r²SCAN against HSE06": {"on_each_member's_sign": {"disagree": 0}, "on_each_pair's_order": {"agree": 6, "disagree": 0}, "mean_difference": -0.37, "mean_absolute_difference_as_percent_of_the_mean_size": 28.1, "mean_absolute_difference_in_changes_between_members_as_percent_of_their_mean_size": 5.6}}}, {"quantity": "the mean of the two charges' relaxation energies, in eV", "methods_and_checks": ["DFT, in supercells of 120 to 224 sites, with the screened hybrid HSE06, r²SCAN with 1/ε∞ of exact exchange (DD-r²SCAN), the middle-range hybrid HISS and plain r²SCAN. Each has its own band edges and its own curves, along the line between the two charges' minima. A small v is a vacancy. These missed their lab check: 20 in HSE06, mostly in GaN, were too large by 0.17 eV on average (53% of their mean), as an offset and not a factor, though changes within a host were good to 28%."], "members": [{"member": "(+3/+2)", "note": "It lies on the quasi-cubic site of C. Its own record has further notes. At the charge +3 the two parts aren't bonded to each other, but lie on opposite sides of one Si. At the charge +2 the two parts aren't bonded to each other, but lie on opposite sides of one Si.", "HSE06": 0.69, "DD-r²SCAN": 0.68, "HISS": 0.75, "r²SCAN": 0.61}, {"member": "(+2/+1)", "note": "It lies on the quasi-cubic site of C. Its own record has further notes. At the charge +2 the two parts aren't bonded to each other, but lie on opposite sides of one Si. At the charge +1 the two parts aren't bonded to each other, but lie on opposite sides of one Si.", "HSE06": 0.71, "DD-r²SCAN": 0.75, "HISS": 0.85}, {"member": "(+1/0)", "note": "It lies on the quasi-cubic site of C. Its own record has further notes. At the charge +1 the two parts aren't bonded to each other, but lie on opposite sides of one Si. At the charge 0 the two parts aren't bonded to each other, but lie on opposite sides of one Si.", "HSE06": 0.46, "DD-r²SCAN": 0.47, "HISS": 0.52}, {"member": "(0/-1)", "note": "It lies on the quasi-cubic site of C. Its own record has further notes. At the charge 0 the two parts aren't bonded to each other, but lie on opposite sides of one Si. At the charge -1 the two parts aren't bonded to each other, but lie on opposite sides of one Si.", "DD-r²SCAN": 0.45, "HISS": 0.5, "r²SCAN": 0.4}]}, {"quantity": "the classical barrier to capturing an electron, in eV, where the level is in the gap and the curves give one under 2.5", "methods_and_checks": ["DFT, in supercells of 120 to 224 sites, with the screened hybrid HSE06, r²SCAN with 1/ε∞ of exact exchange (DD-r²SCAN), the middle-range hybrid HISS and plain r²SCAN. Each has its own band edges and its own curves, along the line between the two charges' minima. A small v is a vacancy. These missed their lab check: half of 16 in HSE06 were 0.12 to 2.3 eV where the measured activation energy is under 0.09, so a high one doesn't show that the real capture is slow."], "members": [{"member": "(+3/+2)", "note": "It lies on the quasi-cubic site of C. Its own record has further notes. At the charge +3 the two parts aren't bonded to each other, but lie on opposite sides of one Si. At the charge +2 the two parts aren't bonded to each other, but lie on opposite sides of one Si. HSE06's is not found, as too few points count."}, {"member": "(+2/+1)", "note": "It lies on the quasi-cubic site of C. Its own record has further notes. At the charge +2 the two parts aren't bonded to each other, but lie on opposite sides of one Si. At the charge +1 the two parts aren't bonded to each other, but lie on opposite sides of one Si. HISS's and r²SCAN's rest on an extended curve."}, {"member": "(+1/0)", "note": "It lies on the quasi-cubic site of C. Its own record has further notes. At the charge +1 the two parts aren't bonded to each other, but lie on opposite sides of one Si. At the charge 0 the two parts aren't bonded to each other, but lie on opposite sides of one Si. r²SCAN's rests on an extended curve."}, {"member": "(0/-1)", "note": "It lies on the quasi-cubic site of C. Its own record has further notes. At the charge 0 the two parts aren't bonded to each other, but lie on opposite sides of one Si. At the charge -1 the two parts aren't bonded to each other, but lie on opposite sides of one Si."}]}, {"quantity": "the classical barrier to capturing a hole, in eV, where the level is in the gap and the curves give one under 2.5", "methods_and_checks": ["DFT, in supercells of 120 to 224 sites, with the screened hybrid HSE06, r²SCAN with 1/ε∞ of exact exchange (DD-r²SCAN), the middle-range hybrid HISS and plain r²SCAN. Each has its own band edges and its own curves, along the line between the two charges' minima. A small v is a vacancy. These missed their lab check: half of 16 in HSE06 were 0.12 to 2.3 eV where the measured activation energy is under 0.09, so a high one doesn't show that the real capture is slow."], "members": [{"member": "(+3/+2)", "note": "It lies on the quasi-cubic site of C. Its own record has further notes. At the charge +3 the two parts aren't bonded to each other, but lie on opposite sides of one Si. At the charge +2 the two parts aren't bonded to each other, but lie on opposite sides of one Si.", "HSE06": 0.04, "DD-r²SCAN": 0.02, "HISS": 0.01}, {"member": "(+2/+1)", "note": "It lies on the quasi-cubic site of C. Its own record has further notes. At the charge +2 the two parts aren't bonded to each other, but lie on opposite sides of one Si. At the charge +1 the two parts aren't bonded to each other, but lie on opposite sides of one Si.", "HSE06": 0.01, "DD-r²SCAN": 0.05, "HISS": 0.05, "r²SCAN": 0.01}, {"member": "(+1/0)", "note": "It lies on the quasi-cubic site of C. Its own record has further notes. At the charge +1 the two parts aren't bonded to each other, but lie on opposite sides of one Si. At the charge 0 the two parts aren't bonded to each other, but lie on opposite sides of one Si."}, {"member": "(0/-1)", "note": "It lies on the quasi-cubic site of C. Its own record has further notes. At the charge 0 the two parts aren't bonded to each other, but lie on opposite sides of one Si. At the charge -1 the two parts aren't bonded to each other, but lie on opposite sides of one Si. HSE06's and r²SCAN's rest on an extended curve."}]}]}